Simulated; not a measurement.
{"formula": "LiNbO3", "space_group": "R-3c", "property": "band gap", "method": {"name": "HSE06, without phonons or spin–orbit coupling, but for the values that name the coupling", "program": "dft", "known_error": "In our tests on 25 oxides of early transition metals to which it gave 2 to 4 eV, HSE06 missed the measured gap, mostly an edge of absorption, by 0.4 eV on average, and was usually too wide."}, "notes": ["HSE06's band edges were sought on its k-mesh, at points where the ground state's bands lie at or near their edges, and where its own levels pointed to a narrower gap. So a place that symmetry doesn't fix is usually taken from those bands, and is only rough.", "Coordinates of k are in the reciprocal axes of the conventional cell."], "values": {"band_gap_eV": 3.94, "gap_type": "indirect", "valence_top_at": "near k = (0.15, 0.15, 0)", "conduction_bottom_at": "zone-boundary point k = (0, 0.5, 1)", "least_direct_gap_eV": 4.05, "least_direct_gap_at": "Γ", "band_gap_with_spin_orbit_eV": 3.94}, "measured": ["Measured on LiNbO3 (trigonal, R3c): band gap 4.0 eV.", "Measured on LiNbO3 (trigonal, R3c): band gap 4.2 eV (single crystal).", "Measured on LiNbO3 (R3c): optical gap 3.7 eV (single crystal).", "Measured on LiNbO3 (R3c): smallest direct gap 4.12 eV (optical absorption).", "Measured on LiNbO3 (R3c): smallest direct gap 4.3 eV (single crystal, 298 K, direct transition).", "Measured on LiNbO3 (R3c): smallest direct gap 3.8 eV (single crystal, optical absorption)."], "structure": {"cell": {"a": 5.185, "c": 13.689}, "sites": [["Li", "6a", 0, 0, 0.25], ["Nb", "6b", 0, 0, 0], ["O", "18e", 0.3785, 0, 0.25]], "relaxed_in": "r²SCAN", "starting_structure": "a calculated one from the Materials Project"}, "ground_state": {"method": "r²SCAN", "program": "dft", "energy_above_hull_meV_per_atom": 32, "band_gap_eV": 2.97, "magnetic_order": "none"}, "notes_on_the_results": {"notes": ["Spin–orbit coupling doesn't change the gap in r²SCAN on this structure, and so is taken not to change HSE06's.", "The remaining notes are on the crystal's structure and ground state.", "The crystal lies 32 meV per atom above another structure of this formula, a measured one (COD 2101175) in space group R3c."]}, "run_times": {"this_property": ["HSE06 single point with band energies (10 atoms, 108 k-points, bands at 1 k-point): 23 s on 16 vCPUs (AMD EPYC).", "r²SCAN+SOC single point with band energies (10 atoms, 108 k-points, with a search for the band edges): 35 s on 16 vCPUs (Intel Xeon).", "Together these used 15 vCPU-minutes.", "Of these, the runs added for a study of the band edges with spin–orbit coupling used 9.3 vCPU-minutes."]}}